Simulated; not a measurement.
{"material": "amorphous Al₃₅Hf₃₃Ti₃₂ oxide", "family": "amorphous high-κ oxides", "design": {"base": "Al", "second": "Ti", "second_percent": 32, "third": "Hf", "third_percent": 33, "fourth": null, "fourth_percent": 0, "nitrogen": 0}, "nominal_atomic_percent": {"Al": 12.39, "Hf": 11.68, "O": 64.6, "Ti": 11.33}, "method": "One cell of this glass, which learned potentials quenched from the melt and DFT then relaxed. One cell's values scatter about the glass's. Springs kept the hot anions from pairing. So fast a quench leaves more disorder than a real glass has, and the composition may really crystallise or unmix. VASP then calculated the cells in r²SCAN+rVV10 at one k-point, without spin. A cell counts as relaxed if no force is over 0.15 eV/Å. A learned potential proposes how the ions follow a strain or a field, and directions in which it slides are pinned. That can leave one cell's modulus a fifth too high. The moduli are Voigt's averages, an upper bound. Neighbours are counted within 1.32 times the cation's usual distance to its three nearest anions, and their means are over the cations. The mean bond length averages each kind of bond's median. The formation energy is from the elements' crystals and molecules, whose runs had their own cutoff and k-meshes, with no correction. The electrons' responses are plain r²SCAN's. The spectrum is of independent electrons on a finer mesh, with the empty bands raised by HSE06's shift. Tauc's line is fitted where α is 30,000 to 200,000 per cm, and no gap is given where it ends well below the cells' lowest transitions. The index is at 633 nm, from ε∞ in a finite field, with that spectrum's dispersion.", "check_against_measurements": {"summary": "Against measurements on dense films and bulk glasses of oxides and oxynitrides, this method's mean error, and its root-mean-square error in a change, were: density 1% low and 5% (45 cases); Young's modulus 18% low and 21% (29 cases); index 1% high and 3% (34 cases); dielectric constant κ 3% low and 37% (76 cases); Tauc gap 13% low and 23% (31 cases, and 1 with no value). Over amorphous materials of all sorts, they were 1% high and 2% for 50 bond lengths, and 1% high and 13% for 53 coordination numbers. No formation energy or thermal conductivity was compared.", "properties": {"density": {"bar": "met", "least_change_taken_as_resolved": "12%"}, "Young's modulus": {"bar": "missed, with an error in a change of 21% (23% among films), against a bar of 11% and 64% for predicting no change", "least_change_taken_as_resolved": "26%"}, "refractive index": {"bar": "missed, with an error in a change of 4.1% among films, against a bar of 3.5% and 19% for predicting no change", "least_change_taken_as_resolved": "7%"}, "dielectric constant κ": {"bar": "missed, with an error in a change of 37% (45% among films), against a bar of 15% and 90% for predicting no change", "least_change_taken_as_resolved": "57%"}, "Tauc gap": {"bar": "missed, with an error in a change of 23%, against a bar of 9% and 39% for predicting no change", "least_change_taken_as_resolved": "26%"}, "mean bond length": {"bar": "missed, with an error in a change of 2.7% among films, against a bar of 2% and 22% for predicting no change", "least_change_taken_as_resolved": "4%"}, "mean coordination number": {"bar": "missed, with an error in a change of 13% (15% among films), against a bar of 10% and 69% for predicting no change", "least_change_taken_as_resolved": "17%"}}}, "atoms_in_the_cell": {"Al": 12, "Hf": 11, "O": 62, "Ti": 11}, "density_g_per_cm3": 5.522, "youngs_modulus_gpa": 146.891, "mean_coordination": 5.559, "mean_bond_length_angstrom": 1.964, "formation_energy_ev_per_atom": -3.415, "static_dielectric_constant": 16.228, "refractive_index": 2.038, "tauc_gap_ev": 4.284, "bulk_modulus_gpa": 129.026, "shear_modulus_gpa": 56.054, "electronic_dielectric_constant": 4.001, "hse06_gap_between_levels_at_gamma_ev": 4.137, "failures": [], "structure_from_the_learned_potential": {"cubic_cell_side_angstrom": 10.465, "positions_angstrom": {"Al": [[2.09, 9.525, 0.209], [2.131, 5.833, 9.753], [1.414, 1.814, 1.561], [6.308, 3.991, 6.981], [0.422, 8.404, 4.194], [5.547, 8.006, 6.966], [1.825, 0.186, 4.862], [5.008, 8.408, 1.657], [2.833, 3.35, 8.832], [4.149, 8.682, 4.797], [0.944, 3.063, 6.357], [3.759, 5.983, 7.351]], "Hf": [[6.533, 0.099, 3.087], [1.38, 5.536, 4.63], [7.507, 7.042, 3.659], [9.301, 6.058, 6.784], [4.587, 5.7, 4.476], [4.429, 1.528, 0.931], [6.6, 3.778, 2.603], [5.262, 5.673, 9.98], [10.128, 6.37, 1.96], [1.813, 8.532, 7.146], [8.572, 9.337, 8.227]], "O": [[6.041, 5.705, 3.128], [5.321, 10.122, 4.748], [5.873, 3.838, 8.657], [7.923, 3.101, 1.172], [0.104, 2.469, 0.553], [2.911, 1.261, 4.073], [10.424, 8.904, 7.795], [8.273, 0.681, 7.339], [3.456, 5.718, 0.572], [4.924, 3.654, 4.056], [9.883, 5.398, 8.685], [0.424, 9.465, 0.866], [6.75, 2.362, 6.413], [5.028, 10.176, 1.621], [5.446, 3.809, 0.846], [6.022, 1.433, 10.163], [2.457, 2.594, 7.306], [3.463, 1.893, 9.514], [8.123, 6.918, 5.482], [3.601, 4.892, 8.722], [5.005, 4.947, 6.336], [0.271, 4.756, 6.144], [8.376, 2.858, 3.539], [0.172, 10.191, 4.337], [5.169, 6.801, 8.167], [9.995, 2.091, 5.632], [5.631, 7.292, 0.493], [10.461, 2.816, 7.89], [3.182, 8.363, 0.981], [6.724, 9.268, 7.181], [4.777, 0.762, 7.207], [2.301, 8.948, 4.741], [8.05, 4.42, 6.806], [8.511, 0.199, 2.388], [0.222, 1.967, 2.893], [5.548, 7.442, 5.229], [1.992, 3.548, 4.931], [2.489, 0.554, 1.02], [1.243, 7.127, 3.155], [8.414, 2.825, 9.035], [3.908, 8.643, 6.659], [9.384, 8.003, 3.143], [1.897, 0.191, 6.615], [8.422, 9.868, 10.089], [1.501, 4.156, 9.63], [5.751, 1.881, 2.556], [9.682, 4.85, 0.581], [8.382, 5.452, 2.716], [0.296, 4.682, 3.006], [7.248, 5.248, 10.122], [0.409, 7.299, 5.649], [6.624, 8.57, 2.668], [2.474, 9.732, 8.923], [2.997, 5.25, 3.277], [2.88, 2.821, 1.875], [1.217, 6.634, 0.629], [4.096, 7.663, 3.171], [8.917, 7.483, 0.662], [8.246, 7.274, 8.278], [2.953, 6.246, 5.759], [7.703, 0.505, 4.775], [2.26, 6.895, 8.282]], "Ti": [[9.567, 3.437, 2.125], [2.758, 6.788, 1.899], [8.64, 6.228, 9.801], [6.798, 3.005, 10.046], [3.145, 0.808, 7.898], [9.325, 1.238, 4.072], [3.241, 2.993, 3.688], [10.144, 3.611, 9.586], [6.385, 0.502, 6.286], [9.159, 9.364, 1.183], [8.688, 2.454, 7.176]]}}, "structure_relaxed_by_dft": {"cubic_cell_side_angstrom": 10.46, "positions_angstrom": {"Al": [[2.087, 9.528, 0.212], [2.131, 5.825, 9.75], [1.416, 1.833, 1.571], [6.306, 3.993, 6.983], [0.398, 8.392, 4.199], [5.581, 7.979, 6.946], [1.821, 0.173, 4.847], [4.985, 8.413, 1.647], [2.849, 3.354, 8.814], [4.146, 8.673, 4.799], [0.949, 3.044, 6.363], [3.762, 6.01, 7.352]], "Hf": [[6.51, 0.092, 3.095], [1.372, 5.522, 4.634], [7.478, 7.031, 3.655], [9.314, 6.063, 6.782], [4.578, 5.689, 4.478], [4.434, 1.542, 0.928], [6.595, 3.773, 2.61], [5.257, 5.666, 9.982], [10.106, 6.371, 1.972], [1.829, 8.527, 7.121], [8.573, 9.344, 8.2]], "O": [[6.022, 5.698, 3.113], [5.309, 10.112, 4.75], [5.877, 3.852, 8.66], [7.924, 3.116, 1.172], [0.108, 2.5, 0.572], [2.9, 1.235, 4.03], [10.422, 8.946, 7.731], [8.235, 0.702, 7.353], [3.453, 5.723, 0.567], [4.916, 3.652, 4.065], [9.882, 5.391, 8.682], [0.427, 9.433, 0.883], [6.73, 2.37, 6.411], [5.012, 10.181, 1.618], [5.445, 3.813, 0.847], [6.04, 1.439, 10.171], [2.468, 2.593, 7.296], [3.485, 1.906, 9.504], [8.115, 6.874, 5.472], [3.605, 4.904, 8.715], [5.012, 4.96, 6.336], [0.286, 4.74, 6.162], [8.367, 2.849, 3.539], [0.164, 10.176, 4.337], [5.199, 6.791, 8.163], [9.987, 2.083, 5.635], [5.62, 7.311, 0.471], [0.004, 2.784, 7.894], [3.168, 8.366, 0.993], [6.747, 9.245, 7.146], [4.787, 0.723, 7.225], [2.286, 8.923, 4.772], [8.056, 4.409, 6.801], [8.497, 0.193, 2.398], [0.22, 1.968, 2.901], [5.564, 7.43, 5.202], [1.985, 3.534, 4.924], [2.479, 0.574, 1.006], [1.231, 7.129, 3.165], [8.421, 2.856, 9.023], [3.923, 8.586, 6.659], [9.357, 7.989, 3.163], [1.929, 0.195, 6.599], [8.443, 9.882, 10.071], [1.511, 4.148, 9.613], [5.748, 1.884, 2.562], [9.685, 4.862, 0.58], [8.368, 5.43, 2.71], [0.286, 4.687, 3.018], [7.249, 5.255, 10.134], [0.393, 7.278, 5.651], [6.604, 8.564, 2.658], [2.465, 9.731, 8.918], [2.985, 5.254, 3.271], [2.882, 2.84, 1.877], [1.214, 6.604, 0.647], [4.075, 7.669, 3.176], [8.91, 7.485, 0.672], [8.274, 7.277, 8.264], [2.94, 6.24, 5.762], [7.695, 0.504, 4.774], [2.253, 6.897, 8.286]], "Ti": [[9.557, 3.451, 2.126], [2.742, 6.777, 1.905], [8.635, 6.235, 9.798], [6.816, 3.01, 10.043], [3.151, 0.802, 7.902], [9.311, 1.226, 4.062], [3.24, 2.977, 3.69], [10.141, 3.621, 9.578], [6.399, 0.505, 6.294], [9.145, 9.368, 1.173], [8.692, 2.474, 7.158]]}}, "run_times": ["melt and quench on the learned potential PET-MAD-S 1.6 (with VASP's single points, to correct its pressure), 6 runs (96 to 99 atoms): 4,574 to 11,087 s each on 4 vCPUs (AMD EPYC, Intel Xeon).", "r²SCAN+rVV10 relaxation in VASP, 6 runs (96 to 99 atoms): 399 to 2,365 s each on 16 vCPUs (AMD EPYC, Intel Xeon).", "r²SCAN response to a field in VASP, 4 runs (96 to 99 atoms): 947 to 1,832 s each on 16 vCPUs (AMD EPYC).", "r²SCAN+rVV10 force constants in VASP, 4 runs (96 to 99 atoms): 583 to 1,343 s each on 16 vCPUs (AMD EPYC, Intel Xeon).", "r²SCAN+rVV10 elastic constants in VASP, 6 runs (96 to 99 atoms): 980 to 4,953 s each on 16 vCPUs (AMD EPYC, Intel Xeon).", "HSE06 levels in VASP, 4 runs (96 to 99 atoms): 232 to 322 s each on 16 vCPUs (AMD EPYC, Intel Xeon).", "r²SCAN optical spectrum in VASP, 4 runs (96 to 99 atoms): 665 to 987 s each on 16 vCPUs (AMD EPYC, Intel Xeon)."]}